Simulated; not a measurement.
{"property": "core-level binding energies and their shifts (XPS)", "surface": "bare Mo(110)", "species": "What this step leaves on the surface.", "step": "Dissociative adsorption, on bare Mo(110): InMe₃ dissociates at its bond to Me", "equation": "InMe₃ → InMe₂* + Me*", "notation": "A star marks what is bound to the surface. Me is methyl.", "molecules": ["InMe₃, trimethylindium (TMIn)"], "structure_from": "r²SCAN+rVV10 in our DFT code relaxed it, after a search with a learned potential. In that functional the step's energy is -3.34 eV, where a negative one is downhill. That doesn't show that the step occurs, and the product may have lower forms.", "series": ["Core levels after a step on several surfaces: InMe₃ dissociates at its bond to Me, changing the surface", "Core levels after a step on bare Mo(110): MMe₃ dissociates at its bond to Me, changing the central atom M"], "slab": "The slab was cut from the bulk crystal, with 4 atomic layers. The lowest 2 are held at the bulk's places. Here its cell has 64 Mo, In, 3 C and 9 H in all, on 1.12 nm², which makes 0.89 of the added species per nm².", "definition": "A binding energy is the energy that takes one electron out of that atom's core shell, with the other electrons relaxed and the nuclei held, as in the main line of an X-ray photoelectron spectrum (XPS). It counts from the Fermi level. For a shift from a gas, the clean face's work function is added. A shift is this line less the other, so that a positive one is a higher binding energy. Its initial-state part is the change in the depth of the shell's Kohn–Sham level without a hole, and its final-state part is the rest, which is negative where the hole is better screened. Satellites, multiplets and vibrations are left out.", "method": "Plane-wave PAW DFT in VASP 6.6.1, in r²SCAN, RPBE and PBEsol, all on that one structure, with a cutoff of 450 eV, real-space projectors, Gaussian smearing of 0.15 eV, a Γ-centred 3×3 mesh, and the Coulomb kernel cut off across the vacuum. The PAW files are Mo_sv, In_d, C and H. Each energy is the difference of two self-consistent total energies, with and without the hole (ΔSCF). The hole is spherical and has no spin, and the rest of the core is frozen. The runs have no spin. The electron goes to the Fermi level. Our own classical correction, for a charge and its mirror image with the calculated dipole, takes out the repulsion of the hole's periodic images. Charges are Bader's, from critic2, and count the hole's own. They're only a rough guide to a shift, since a hole makes its atom's basin swell, and the border between two atoms of one element moves easily. So a species' gain of Bader electrons overstates what the hole draws from the slab, most of all where its atom is bonded to the surface. A bond here is a distance within about 0.4 Å of the sum of two covalent radii.", "scale": "The calculation gives only differences, so each functional is made to match one measured line of each element, which no shift depends on: In 3d5/2 at 443.9 eV from the Fermi level in indium (as given by the X-Ray Data Booklet); C 1s at 290.84 eV in CH4 gas (as given by Wang and Chong, 2025); Mo 3d5/2 at 227.9 eV from the Fermi level in molybdenum (as given by the X-Ray Data Booklet).", "known_errors": "Our lab check was on faces of metals, clean and with atoms or small molecules. r²SCAN missed 19 measured shifts of the substrate's own top atoms by 0.07 eV on average, or 20% of their mean size (RPBE by 0.06 eV and PBEsol by 0.06 eV), and by 0.1 at most, and had the right sign in 15 of the 15 of 0.2 eV or more. It missed 34 binding energies by 0.20 eV on average, or 0.05% (RPBE by 0.26 eV and PBEsol by 0.27 eV), and by 0.7 at most. In a change of those from one species or surface to another it missed by 0.29 eV, or 23% of the changes' mean size. That met our own marks. It had no case like this one, with such a species on this sort of substrate, so these values' errors may be larger. The scale of In is set in a metallic crystal, and carries over to other materials less well. On such scales r²SCAN's binding energies of gases were off from measurements by -0.1 to +0.1 eV for Sn, -1.2 to -0.3 eV for Ti, -1.1 to -0.3 eV for Cr, +0.3 to +0.4 eV for Fe and +0.2 to +0.9 eV for Co (at most 0.3%), and no other element was tested. A distance between such a line and another element's has that error too, and shifts between like compounds should be surer. On the molecules by which we chose the PAW files, r²SCAN's shifts differed on average from those of all-electron PySCF, whose whole core relaxes, by 0.04 eV for In (2%; 3 molecules; 0.08 eV in the final-state part alone), 0.05 eV for C (1%; 10 molecules; 0.03 eV in the final-state part alone) and 0.17 eV for Mo (3%; 4 molecules; 0.04 eV in the final-state part alone). In tests on Al, Cu or Ru, a line moved by 0.02 eV on average and 0.07 at most with the holes twice as far apart, at the same coverage (6 holes, in PBEsol); by 0.01 eV on average and 0.02 at most with a finer k-mesh (6 holes, in PBEsol); by 0.04 eV on average and 0.14 at most with a cutoff of 600 eV and exact projectors (6 holes, in r²SCAN). At the top of a tall species the holes' distance moved one by 0.11 eV. No thicker slab of a metal was tested. No shift of a surface species from a free molecule was checked against measurements, and such a one also has the error of the face's vacuum level. The lines are for this coverage, and include the field of the species in the other cells. In three PBEsol tests outside metals, a quarter of the coverage moved a line by 0.14 to 0.37 eV, or 14 to 27% of the species' change to the vacuum level. A line also depends on its structure: bonds 0.02 Å shorter moved one molecule's Hf 4f by 0.22 eV.", "doubts_on_the_structure": ["Each line's atom is described by its bonds in the structure that was used."], "substrate": {"about": "Its own lines are of a hole in a supercell of 64 atoms of the bulk crystal, at the slab's calculated lattice. The scales' crystals have lattices of their own, so even a pure metal's line can differ a little from the one that sets its scale.", "binding_energy_eV": {"Mo 3d5/2": {"r²SCAN": 227.9, "RPBE": 227.9, "PBEsol": 227.9}}, "clean_face's_work_function_eV": {"r²SCAN": 4.63, "RPBE": 4.45, "PBEsol": 4.74}, "work_function_with_the_species_in_r²SCAN_eV": 4.07}, "lines": [{"line": "In 3d5/2", "atom": "In1", "which_is": "In in C2H6In, bonded to 2 C, and to 4 Mo of the surface", "atoms_like_it_with_itself": 1, "bond_lengths_ang": {"C": [2.16, 2.58], "surface Mo": [2.72, 3.02, 3.09, 3.15]}, "height_over_the_clean_face's_outermost_heavy_atom_ang": 2.3, "binding_energy_eV": {"r²SCAN": 443.75, "RPBE": 443.77, "PBEsol": 443.77}, "shifts": [{"from": "free InMe3's In bonded to 3 C", "eV": {"r²SCAN": -2.11, "RPBE": -2.18, "PBEsol": -1.99}, "initial-state_part_in_r²SCAN_eV": 1.03, "final-state_part_in_r²SCAN_eV": -3.14}], "in_r²SCAN": {"bader_charge_without_and_with_the_hole_e": [0.53, 0.49], "species'_gain_of_bader_electrons_with_the_hole": 1.02, "correction_for_the_hole's_images_already_included_eV": 0.0}}, {"line": "C 1s", "atom": "C2", "which_is": "C in CH3, bonded to 3 H, and to 3 Mo of the surface", "atoms_like_it_with_itself": 1, "bond_lengths_ang": {"H": [1.11, 1.12, 1.13], "surface Mo": [2.28, 2.38, 2.45]}, "height_over_the_clean_face's_outermost_heavy_atom_ang": 1.7, "binding_energy_eV": {"r²SCAN": 284.2, "RPBE": 284.25, "PBEsol": 284.31}, "shifts": [{"from": "free InMe3's C bonded to 3 H and In", "eV": {"r²SCAN": -0.52, "RPBE": -0.63, "PBEsol": -0.43}, "initial-state_part_in_r²SCAN_eV": 2.24, "final-state_part_in_r²SCAN_eV": -2.76}], "in_r²SCAN": {"bader_charge_without_and_with_the_hole_e": [-0.6, -1.29], "species'_gain_of_bader_electrons_with_the_hole": 0.67, "correction_for_the_hole's_images_already_included_eV": 0.0}}, {"line": "C 1s", "atom": "C3", "which_is": "C in C2H6In, bonded to 3 H and In, and to Mo of the surface", "atoms_like_it_with_itself": 1, "bond_lengths_ang": {"H": [1.09, 1.09, 1.14], "In": [2.58], "surface Mo": [2.23]}, "height_over_the_clean_face's_outermost_heavy_atom_ang": 2.5, "binding_energy_eV": {"r²SCAN": 283.28, "RPBE": 283.32, "PBEsol": 283.36}, "shifts": [{"from": "free InMe3's C bonded to 3 H and In", "eV": {"r²SCAN": -1.44, "RPBE": -1.56, "PBEsol": -1.37}, "initial-state_part_in_r²SCAN_eV": 1.46, "final-state_part_in_r²SCAN_eV": -2.9}], "in_r²SCAN": {"bader_charge_without_and_with_the_hole_e": [-0.49, -1.26], "species'_gain_of_bader_electrons_with_the_hole": 0.68, "correction_for_the_hole's_images_already_included_eV": -0.01}}, {"line": "C 1s", "atom": "C4", "which_is": "C in C2H6In, bonded to 3 H and In", "atoms_like_it_with_itself": 1, "bond_lengths_ang": {"H": [1.09, 1.09, 1.09], "In": [2.16]}, "height_over_the_clean_face's_outermost_heavy_atom_ang": 4.4, "doubt": "The hole draws much of an electron from the slab, although it lies over 4 Å above the surface. That state may be weak in a spectrum, whose main line would then lie higher.", "binding_energy_eV": {"r²SCAN": 283.69, "RPBE": 283.75, "PBEsol": 283.76}, "shifts": [{"from": "free InMe3's C bonded to 3 H and In", "eV": {"r²SCAN": -1.03, "RPBE": -1.14, "PBEsol": -0.97}, "initial-state_part_in_r²SCAN_eV": 0.95, "final-state_part_in_r²SCAN_eV": -1.98}], "in_r²SCAN": {"bader_charge_without_and_with_the_hole_e": [-0.32, -1.18], "species'_gain_of_bader_electrons_with_the_hole": 0.79, "correction_for_the_hole's_images_already_included_eV": -0.13}}, {"line": "Mo 3d5/2", "atom": "Mo5", "which_is": "surface Mo bonded to H and 10 Mo, and to C and In of the species", "atoms_like_it_with_itself": 1, "bond_lengths_ang": {"H": [2.14], "Mo": "2.74 to 3.25", "species C": [2.23], "species In": [3.15]}, "height_over_the_clean_face's_outermost_heavy_atom_ang": 0.3, "binding_energy_eV": {"r²SCAN": 228.02, "RPBE": 227.96, "PBEsol": 227.97}, "shifts": [{"from": "the substrate's own line", "eV": {"r²SCAN": 0.12, "RPBE": 0.07, "PBEsol": 0.07}, "initial-state_part_in_r²SCAN_eV": 0.24, "final-state_part_in_r²SCAN_eV": -0.12}], "in_r²SCAN": {"bader_charge_without_and_with_the_hole_e": [0.29, -0.16], "correction_for_the_hole's_images_already_included_eV": 0.0}}, {"line": "Mo 3d5/2", "atom": "Mo6", "which_is": "surface Mo bonded to 10 Mo, and to C and In of the species", "atoms_like_it_with_itself": 1, "bond_lengths_ang": {"Mo": "2.64 to 3.29", "species C": [2.45], "species In": [3.02]}, "height_over_the_clean_face's_outermost_heavy_atom_ang": 0.0, "binding_energy_eV": {"r²SCAN": 227.71, "RPBE": 227.7, "PBEsol": 227.7}, "shifts": [{"from": "the substrate's own line", "eV": {"r²SCAN": -0.19, "RPBE": -0.2, "PBEsol": -0.19}, "initial-state_part_in_r²SCAN_eV": -0.07, "final-state_part_in_r²SCAN_eV": -0.12}], "in_r²SCAN": {"bader_charge_without_and_with_the_hole_e": [0.12, -0.32], "correction_for_the_hole's_images_already_included_eV": 0.0}}, {"line": "Mo 3d5/2", "atom": "Mo7", "which_is": "surface Mo bonded to 10 Mo, and to In of the species", "atoms_like_it_with_itself": 2, "bond_lengths_ang": {"Mo": "2.61 to 3.29", "species In": [2.72]}, "height_over_the_clean_face's_outermost_heavy_atom_ang": -0.1, "binding_energy_eV": {"r²SCAN": 227.53, "RPBE": 227.52, "PBEsol": 227.52}, "shifts": [{"from": "the substrate's own line", "eV": {"r²SCAN": -0.37, "RPBE": -0.38, "PBEsol": -0.37}, "initial-state_part_in_r²SCAN_eV": -0.31, "final-state_part_in_r²SCAN_eV": -0.06}], "in_r²SCAN": {"bader_charge_without_and_with_the_hole_e": [-0.1, -0.56], "range_of_the_like_atoms'_initial-state_shifts_from_this_one_eV": [0.0, 0.27], "correction_for_the_hole's_images_already_included_eV": 0.0}}, {"line": "Mo 3d5/2", "atom": "Mo8", "which_is": "surface Mo bonded to 10 Mo, and to C of the species", "atoms_like_it_with_itself": 2, "bond_lengths_ang": {"Mo": "2.64 to 3.20", "species C": [2.28]}, "height_over_the_clean_face's_outermost_heavy_atom_ang": 0.0, "binding_energy_eV": {"r²SCAN": 227.73, "RPBE": 227.72, "PBEsol": 227.72}, "shifts": [{"from": "the substrate's own line", "eV": {"r²SCAN": -0.16, "RPBE": -0.18, "PBEsol": -0.18}, "initial-state_part_in_r²SCAN_eV": -0.1, "final-state_part_in_r²SCAN_eV": -0.06}], "in_r²SCAN": {"bader_charge_without_and_with_the_hole_e": [0.18, -0.27], "range_of_the_like_atoms'_initial-state_shifts_from_this_one_eV": [0.0, 0.08], "correction_for_the_hole's_images_already_included_eV": 0.0}}], "agreement_of_the_functionals": {"shifts_whose_sign_they_agree_on": 7, "shifts_whose_sign_they_disagree_on": 0, "other_shifts_within_0.1_eV_of_zero_in_one_or_more": 1, "their_mean_span": "0.11 eV, or 14% of the shifts' mean size"}, "clean_face's_top_atoms'_binding_energies_in_r²SCAN_eV": ["Mo bonded to 10 Mo, 0.0 Å deep: 227.71", "Mo bonded to 14 Mo, 2.1 Å deep: 228.03"], "structure": {"about": "In Å, with z along the outward normal. The atoms with lines are numbered, and the rest of the species and the slab's nearest atoms follow.", "cell_ang": [[10.891, 0.0, 0.0], [-3.63, 10.268, 0.0], [0.0, 0.0, 22.0]], "atoms": ["In1 0.00 0.00 0.00", "C2 -2.81 -2.37 -0.58", "C3 -2.32 1.12 0.16", "C4 -0.06 -0.43 2.11", "Mo5 -2.11 1.12 -2.06", "Mo6 -1.26 -1.53 -2.27", "Mo7 0.61 1.18 -2.38", "Mo8 -4.00 -1.45 -2.29", "H -0.19 0.49 2.67", "H 0.86 -0.92 2.41", "H -0.90 -1.10 2.32", "H -2.87 -3.42 -0.17", "H -1.81 -2.00 -0.21", "H -3.56 -1.81 0.01", "H -2.77 0.31 0.73", "H -1.85 1.84 0.84", "H -3.18 1.70 -0.30", "Mo -3.01 -4.01 -2.29", "Mo 1.52 2.43 -4.49", "Mo -2.14 -2.74 -4.46", "Mo -0.34 -0.15 -4.45", "Mo -4.85 -2.73 -4.44", "Mo -3.03 -0.17 -4.43", "Mo -0.30 3.70 -2.31", "Mo -6.69 -1.46 -2.32", "Mo 3.32 1.11 -2.31", "Mo -4.87 1.10 -2.34", "Mo -0.25 -4.06 -2.33", "Mo -3.03 3.69 -2.34", "Mo 1.48 -1.47 -2.28", "Mo -1.22 2.41 -4.46", "Mo 2.41 -0.16 -4.46", "Mo -5.76 -0.16 -4.46", "Mo 0.59 -2.72 -4.45", "Mo 2.42 3.69 -2.34", "Mo -5.78 -4.01 -2.33", "Mo -3.92 2.38 -4.44"]}, "run_times": ["the ground state of a slab in VASP, in PBEsol and then RPBE and then r²SCAN (77 atoms): 3,048 s on 16 vCPUs (Intel Xeon).", "a core hole of a slab in VASP, in PBEsol and then RPBE and then r²SCAN, 8 runs (77 atoms): 2,173 to 4,089 s each on 16 vCPUs (AMD EPYC)."]}